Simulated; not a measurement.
{"formula": "Sr4Zr4O11", "space_group": "P1", "property": "spontaneous polarisation and its reversal", "method": {"name": "r²SCAN, by the Berry phase along a path from a relaxed non-polar structure, at 0 K", "program": "The DFT code, with our own scripts for that structure, the path, the branch and the barrier", "known_error": "In our tests on 22 ferroelectric phases, the polarisation at 0 K was typically 28% from the one measured at finite temperature and usually too high, by half or more in all five with barriers under 5 meV per atom. At worst it was 6.6 times the measured one in SrBi₂Ta₂O₉ and 3.5 times in Sn₂P₂S₆, or 1.9 and 2.3 times other published values, which we took up only after seeing those misses. No measurement tests the barrier or the field."}, "notes": ["The polarisation is the change from the reference, a non-polar structure halfway to the reversed crystal, on the one branch that the Berry phase follows over 7 points of a path from there to the crystal, which are interpolated and not relaxed. It is the charge that this route carries, and one that moves other atoms, or turns whole molecules, can give another size or the opposite sign.", "The components add as vectors along the cell's oblique axes, and so aren't projections.", "The reference was relaxed with its symmetry held, and is given with its own axes, origin and order of sites.", "The reference is the top of the path. Another route could be easier.", "The ideal field comes from the path's steepest slope of the energy against the polarisation, with the whole crystal turning over at once. Real crystals switch at far lower fields, by moving the walls between domains, if they don't break down first.", "The search went on to far references, which take a large shear, or a shift of over 1.2 Å for some atom or 0.56 Å as a root mean square.", "References were sought only in the crystal's primitive cell. An antipolar order that needs a larger cell wasn't tried, and could lie far lower, even below the crystal."], "values": {"spontaneous_polarisation_μC_per_cm2": 4.9, "switching_barrier_upper_bound_meV_per_atom": 37.0, "polar_well_depth_upper_bound_meV_per_atom": 37.0, "ideal_switching_field_upper_bound_MV_per_cm": 124, "its_components_along_the_axes_μC_per_cm2": {"a": 0.3, "b": 1.5, "c": -4.7}, "quanta_between_branches_μC_per_cm2": {"a": 33.4, "b": 33.5, "c": 47.3}, "shifts_along_the_polarisation_Å": {"Sr1": 0.07, "Sr2": 0.13, "Sr3": 0.08, "Sr4": -0.03, "Zr1": 0.05, "Zr2": 0.06, "Zr3": 0.03, "Zr4": 0.05, "O1": 0.08, "O2": -0.22, "O3": 0.4, "O4": -0.16, "O5": 0.03, "O6": 0.05, "O7": -0.35, "O8": 0.22, "O9": -0.31, "O10": 0.29, "O11": -0.03}, "reference_band_gap_eV": 0.59, "reference_energy_above_the_crystal_meV_per_atom": 37.0, "reference_structure": {"space_group": "Cmmm", "cell": {"a": 8.251, "b": 8.305, "c": 8.292}, "sites": [["Sr", "8n", 0, 0.2636, 0.2482], ["Zr", "4g", 0.2474, 0, 0], ["Zr", "4h", 0.2452, 0, 0.5], ["O", "2a", 0, 0, 0], ["O", "2b", 0.5, 0, 0], ["O", "2c", 0.5, 0, 0.5], ["O", "4e", 0.25, 0.25, 0], ["O", "4f", 0.25, 0.25, 0.5], ["O", "8o", 0.2562, 0, 0.2512]]}}, "structure": {"cell": {"a": 5.814, "b": 5.828, "c": 8.22, "alpha": 89.85, "beta": 89.99, "gamma": 90.02}, "sites": [["Sr", "1a", 0, 0, 0], ["Sr", "1a", 0.0069, 0.0442, 0.499], ["Sr", "1a", 0.5013, 0.5521, 0.4999], ["Sr", "1a", 0.5124, 0.4985, 0.0065], ["Zr", "1a", 0.0032, 0.5232, 0.7533], ["Zr", "1a", 0.0079, 0.5227, 0.2521], ["Zr", "1a", 0.5043, 0.0225, 0.7543], ["Zr", "1a", 0.5052, 0.0242, 0.253], ["O", "1a", 0.0782, 0.5422, 0.0039], ["O", "1a", 0.2235, 0.8064, 0.2934], ["O", "1a", 0.2296, 0.7948, 0.7117], ["O", "1a", 0.2938, 0.31, 0.289], ["O", "1a", 0.4327, 0.0345, 0.0045], ["O", "1a", 0.5735, 0.014, 0.5061], ["O", "1a", 0.7272, 0.7453, 0.7972], ["O", "1a", 0.7224, 0.7385, 0.2227], ["O", "1a", 0.7749, 0.2488, 0.7937], ["O", "1a", 0.7926, 0.2374, 0.2154], ["O", "1a", 0.9391, 0.5, 0.5057]], "relaxed_in": "r²SCAN", "starting_structure": "a calculated one from the Open Quantum Materials Database"}, "ground_state": {"method": "r²SCAN", "program": "dft", "energy_above_hull_meV_per_atom": 58, "magnetic_order": "none"}, "notes_on_the_results": {"notes": ["The shifts of the crystal's sites run from the reference to the crystal, and are measured from the mean of the O atoms. The largest shift in any direction is 0.48 Å, of O.", "The path has a gap at every point that was calculated.", "A far one, in space group P-1, lies 149 meV per atom above the crystal. It gives no polarisation, since it has no gap, or one under 0.15 eV, in r²SCAN (whose gaps are usually too narrow).", "A far one, in space group Cmmm, lies 188 meV per atom above the crystal. It gives no polarisation, since it has no gap, or one under 0.15 eV, in r²SCAN (whose gaps are usually too narrow).", "The remaining notes are on the crystal's structure and ground state.", "At its size, the gap in r²SCAN is typically 20 to 40% too narrow, by our tests, and can be under half the real one."]}, "run_times": {"this_property": ["r²SCAN relaxation, 15 runs (19 atoms): from 16 s (288 k-points, 3 steps) to 36 s (64 k-points, 11 steps) on 16 vCPUs (AMD EPYC), summing to 6.7 min.", "r²SCAN single point with band energies, 7 runs (19 atoms, 90 k-points): from 12 s (bands at 38 k-points) to 18 s (bands at 243 k-points) on 16 vCPUs (AMD EPYC), summing to 1.8 min.", "r²SCAN single point with Berry-phase polarisation, 7 runs (19 atoms, 180 k-points): 45 s to 1.9 min each on 16 vCPUs (AMD EPYC), summing to 10 min.", "The learned potential PET-OMat, screening of polarisation-switching paths (19 atoms, 2 paths): 15 s on 4 vCPUs (AMD EPYC).", "Together these used 5.0 vCPU-hours."]}}